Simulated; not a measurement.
{"material": "amorphous SiO₂/largely crystalline HfO₂ with an oxide layer of 75% Mo and 25% Ti", "family": "dipole layers between amorphous silica and largely crystalline hafnia", "design": {"dopant": "Mo", "codopant": "Ti", "share": 25}, "added_cations_1e14_per_cm2": {"Mo": 5.44, "Ti": 1.81}, "method": "Learned potentials made this structure. NEP89 quenched the two films, and PET-MAD relaxed them, and then, with every mass set to 25 u, melted the middle of the stack at 5000 K, held it at 3200 K for 4.5 ps, cooled it to 1400 K in 9 ps and then to 100 K, and relaxed it. r²SCAN at 500 eV (PAW, Γ point, dipole correction) then relaxed it for up to 12 steps, towards 0.12 eV/Å. Atoms tagged 0 stayed where the potentials put them, and those tagged 2 moved as one body. The undoped stacks' and crystalline oxides' values were calculated beforehand in the DFT code, with the same PAW files. A threshold shift is the vacuum step of a blank, which is the same stack with a layer of HfO₂, less this stack's.", "check_against_measurements": "This method missed its check: for six elements, differences between mean shifts were 0.32 V off, where 0.25 was allowed and predicting no change gives 0.44. That supports a large change's direction, and not its size. The other quantities are unchecked. No measured shift was compared for Mo. Measured with Ti alone, in other stacks: about +0.25 V for 1 nm of its oxide (Maeng et al., Applied Physics Letters 96, 082905, 2010).", "limits": "There is no silicon channel, gate metal or fixed charge, and the layer was put at the interface by hand. The potentials have no explicit long-range electrostatics. PET-MAD's energies favour large dipoles more than r²SCAN's do, so it probably exaggerates differences between layers. The slab's free faces can set its gap. The melt's height is fixed by an assumed volume for each oxide, which the added thickness mostly repeats.", "note": "This is one small glass. Its step scatters from glass to glass by 0.6 to 1.2 V, depending on the layer, so only the mean of many is a prediction. A state's shares are as the DFT code divides it among the atoms, and another division would give other shares.", "zero_of_the_shifts": "The blank only adds HfO₂ to HfO₂, which should shift nothing, yet its vacuum step lies 0.26 ± 0.05 V from that of the stack with no layer, for an unknown cause. So the zero of these shifts is unsure by about that much, and those from the blank were mostly more negative than the measured ones.", "threshold_shift_of_all_cells_V": {"mean": -0.298, "standard_error": 0.073, "cells": 119, "mean_from_the_stack_with_no_layer": -0.015}, "r2SCAN": {"vacuum_step_hafnia_less_silica_eV": -0.294, "slab_gap_eV": 1.345, "highest_filled_state_shares": {"O": 0.96, "Si": 0.0, "Hf": 0.04, "Mo": 0.0, "Ti": 0.0}, "lowest_empty_state_shares": {"O": 0.37, "Si": 0.01, "Hf": 0.02, "Mo": 0.6, "Ti": 0.01}, "threshold_shift_V": -0.982, "largest_force_left_eV_per_angstrom": 0.158, "dopants": {"Mo": {"effective_coordination_number": 3.96, "oxygen_bond_angstrom": 1.788, "share_of_its_oxygens_on_Si": 0.24, "share_of_its_oxygens_on_Hf": 0.28}, "Ti": {"effective_coordination_number": 4.34, "oxygen_bond_angstrom": 1.876, "share_of_its_oxygens_on_Si": 0.22, "share_of_its_oxygens_on_Hf": 0.56}}, "Si_O_Si_bridges": 44, "oxygens_on_one_Si": 8, "O_O_bonds": 0}, "structure_from_the_learned_potentials": {"cell_angstrom": [10.5, 10.5, 30.0], "elements": "O O O O O O Si O Si Si Si O O O O O Si Si Si O O O O O O Si Si Si O O O Si O O O O Si O O O O Si O O O O Si Si O O Si Si O O Si O O O O O Si Si Si Si O O O Si O O O Si O O Hf O O Hf Hf Hf O O O Hf O O O O Hf O O O Hf O O Hf O O O O Hf O Hf O O Hf O O O O O O Hf Hf Hf O Hf Hf O O O Hf Hf O Hf O O O Hf O Hf O O O O O O O O Hf Hf O O Hf O O O Mo Mo Mo O O O O O O O O O Ti Mo O O O O O O O O O Mo Ti O Mo", "tags": "010001100100101110101101100111011110100001101111011100001100000110101010222211121121122122122121222111221222211122111111122211121211212121222211111111111111111111111111111111", "positions_angstrom": [[2.609, 7.785, 8.102], [7.61, 4.645, 10.018], [5.663, 5.964, 8.319], [4.306, 8.141, 6.154], [8.296, 1.01, 5.99], [3.206, 4.583, 14.526], [9.959, 10.494, 12.0], [8.242, 5.737, 7.314], [5.286, 4.387, 8.253], [10.36, 3.857, 11.66], [10.488, 8.053, 6.268], [6.395, 3.799, 7.244], [3.411, 2.374, 11.834], [2.153, 3.563, 5.534], [5.359, 3.601, 9.677], [1.304, 9.674, 9.275], [2.808, 3.847, 11.422], [8.825, 5.439, 5.828], [1.28, 8.104, 8.945], [3.838, 4.085, 7.591], [4.502, 0.874, 10.04], [2.496, 8.136, 12.579], [0.274, 1.742, 5.824], [7.47, 2.126, 10.623], [5.829, 1.029, 12.264], [6.728, 1.001, 6.321], [0.624, 3.317, 6.068], [3.274, 9.187, 13.555], [7.988, 7.009, 9.496], [10.25, 0.735, 10.615], [6.477, 1.127, 7.949], [5.669, 0.253, 9.086], [1.38, 4.083, 12.174], [6.781, 10.194, 10.15], [3.877, 4.895, 11.997], [6.797, 8.0, 7.338], [1.158, 3.266, 9.084], [1.538, 8.068, 5.75], [9.853, 0.628, 8.018], [2.889, 5.972, 6.079], [6.051, 10.086, 5.897], [1.08, 7.816, 11.925], [1.558, 1.702, 8.945], [4.785, 4.361, 5.174], [3.588, 10.368, 12.491], [2.413, 3.992, 9.834], [4.307, 1.037, 11.658], [0.471, 0.54, 9.19], [9.567, 6.902, 5.53], [10.399, 3.383, 10.108], [7.151, 0.713, 11.373], [8.237, 5.952, 10.695], [9.976, 4.324, 5.498], [4.895, 9.647, 8.218], [7.15, 6.618, 8.131], [6.222, 2.207, 5.337], [1.198, 5.815, 15.977], [2.315, 9.699, 14.765], [7.487, 4.775, 5.065], [0.604, 3.731, 7.622], [3.409, 4.463, 6.057], [5.507, 8.925, 6.9], [6.265, 3.812, 5.623], [6.662, 3.515, 10.654], [7.736, 6.82, 12.011], [0.049, 7.833, 7.92], [9.708, 2.865, 12.755], [2.859, 7.511, 6.518], [9.563, 5.323, 11.468], [9.984, 9.557, 5.919], [8.363, 0.118, 12.254], [9.77, 0.587, 6.411], [8.814, 3.68, 22.921], [1.821, 8.931, 22.928], [7.064, 10.344, 23.406], [3.564, 1.285, 24.935], [7.067, 7.52, 21.811], [3.518, 9.605, 19.358], [3.453, 4.399, 19.513], [5.316, 2.432, 24.509], [3.728, 0.061, 21.146], [4.268, 2.745, 20.122], [3.569, 8.976, 24.886], [0.006, 9.719, 19.051], [6.72, 7.892, 19.416], [1.817, 6.209, 23.118], [7.067, 6.535, 24.931], [9.336, 6.484, 16.6], [7.066, 5.094, 23.405], [1.816, 3.681, 22.924], [6.998, 2.272, 20.155], [5.319, 3.678, 22.922], [3.565, 10.344, 23.41], [0.26, 5.93, 21.251], [8.816, 8.929, 22.925], [1.258, 2.311, 18.031], [0.067, 6.535, 24.933], [5.314, 0.957, 23.121], [7.066, 1.286, 24.931], [8.557, 5.562, 18.913], [10.474, 4.874, 19.604], [8.805, 5.349, 14.33], [8.815, 2.432, 24.506], [3.567, 3.727, 24.88], [5.395, 5.201, 19.192], [1.818, 7.68, 24.51], [1.816, 0.959, 23.12], [0.065, 1.287, 24.933], [3.568, 6.533, 24.931], [2.343, 0.599, 18.25], [3.464, 9.01, 17.281], [3.567, 5.546, 21.243], [0.066, 10.346, 23.409], [3.566, 5.094, 23.405], [8.152, 8.794, 20.857], [7.107, 0.033, 21.377], [5.324, 1.275, 20.866], [7.213, 4.212, 19.62], [7.976, 4.074, 16.579], [10.023, 10.267, 21.125], [6.877, 5.05, 21.276], [5.317, 7.681, 24.506], [1.816, 2.432, 24.509], [0.065, 8.977, 24.884], [5.594, 6.712, 20.815], [3.953, 7.861, 20.279], [9.224, 3.417, 20.203], [8.816, 0.956, 23.118], [2.015, 7.021, 20.909], [5.314, 8.929, 22.922], [7.933, 7.372, 17.875], [8.273, 10.433, 19.294], [5.317, 6.206, 23.116], [9.411, 8.071, 19.379], [7.064, 8.978, 24.881], [1.541, 3.42, 19.671], [7.066, 3.728, 24.883], [7.268, 1.561, 17.296], [0.063, 3.728, 24.88], [0.066, 5.096, 23.406], [8.817, 7.681, 24.51], [8.817, 6.208, 23.119], [1.876, 5.939, 19.247], [8.848, 1.43, 20.599], [5.262, 3.03, 14.454], [10.311, 1.311, 18.968], [8.156, 9.273, 17.179], [9.473, 4.759, 16.213], [10.348, 1.941, 14.466], [6.9, 10.493, 17.76], [5.418, 0.099, 19.118], [10.498, 3.989, 17.606], [0.051, 3.682, 15.042], [3.845, 6.519, 16.485], [2.896, 3.852, 17.443], [4.519, 8.481, 14.333], [10.416, 8.955, 11.869], [5.771, 5.732, 14.27], [6.344, 7.326, 16.657], [2.014, 10.082, 16.521], [5.089, 4.403, 13.476], [1.63, 8.823, 19.879], [5.709, 9.911, 16.532], [0.338, 0.595, 13.242], [8.885, 1.436, 15.048], [0.582, 9.316, 17.145], [6.388, 3.966, 12.162], [8.694, 8.11, 14.295], [1.212, 7.304, 10.375], [0.375, 6.815, 13.023], [9.044, 6.775, 13.354], [4.887, 8.202, 16.123], [1.053, 1.439, 15.975], [2.78, 5.185, 16.109]]}, "structure_after_r2SCAN": {"cell_angstrom": [10.5, 10.5, 30.0], "elements": "O O O O O O Si O Si Si Si O O O O O Si Si Si O O O O O O Si Si Si O O O Si O O O O Si O O O O Si O O O O Si Si O O Si Si O O Si O O O O O Si Si Si Si O O O Si O O O Si O O Hf O O Hf Hf Hf O O O Hf O O O O Hf O O O Hf O O Hf O O O O Hf O Hf O O Hf O O O O O O Hf Hf Hf O Hf Hf O O O Hf Hf O Hf O O O Hf O Hf O O O O O O O O Hf Hf O O Hf O O O Mo Mo Mo O O O O O O O O O Ti Mo O O O O O O O O O Mo Ti O Mo", "tags": "010001100100101110101101100111011110100001101111011100001100000110101010222211121121122122122121222111221222211122111111122211121211212121222211111111111111111111111111111111", "positions_angstrom": [[2.609, 7.785, 8.102], [7.317, 4.946, 10.47], [5.663, 5.964, 8.319], [4.306, 8.141, 6.154], [8.296, 1.01, 5.99], [2.777, 5.225, 14.442], [9.787, 10.683, 12.062], [8.242, 5.737, 7.314], [5.286, 4.387, 8.253], [10.187, 4.107, 11.6], [10.488, 8.053, 6.268], [6.395, 3.799, 7.244], [3.382, 2.687, 11.66], [2.153, 3.563, 5.534], [5.302, 3.687, 9.708], [1.299, 9.758, 9.234], [2.641, 4.103, 11.365], [8.825, 5.439, 5.828], [1.279, 8.177, 8.931], [3.838, 4.085, 7.591], [4.39, 0.979, 9.95], [2.366, 8.461, 12.604], [0.274, 1.742, 5.824], [7.31, 2.324, 10.785], [5.593, 1.088, 12.245], [6.728, 1.001, 6.321], [0.624, 3.317, 6.068], [2.98, 9.655, 13.529], [7.989, 7.094, 9.442], [10.109, 0.771, 10.608], [6.477, 1.127, 7.949], [5.599, 0.312, 9.071], [1.209, 4.165, 12.15], [6.688, 10.337, 10.182], [3.612, 5.216, 11.98], [6.797, 8.0, 7.338], [1.031, 3.371, 9.126], [1.538, 8.068, 5.75], [9.853, 0.628, 8.018], [2.889, 5.972, 6.079], [6.051, 10.086, 5.897], [1.001, 8.023, 11.938], [1.47, 1.813, 9.118], [4.785, 4.361, 5.174], [3.171, 10.782, 12.389], [2.23, 4.243, 9.789], [4.123, 1.259, 11.548], [0.418, 0.598, 9.232], [9.567, 6.902, 5.53], [10.22, 3.546, 10.075], [6.975, 0.859, 11.418], [8.168, 6.242, 10.785], [9.976, 4.324, 5.498], [4.895, 9.647, 8.218], [7.15, 6.618, 8.131], [6.222, 2.207, 5.337], [0.522, 6.304, 15.676], [1.992, 10.127, 14.736], [7.487, 4.775, 5.065], [0.604, 3.731, 7.622], [3.409, 4.463, 6.057], [5.507, 8.925, 6.9], [6.265, 3.812, 5.623], [6.437, 3.678, 10.879], [7.794, 7.337, 11.959], [0.049, 7.833, 7.92], [9.38, 3.247, 12.694], [2.859, 7.511, 6.518], [9.546, 5.622, 11.385], [9.984, 9.557, 5.919], [8.186, 0.254, 12.286], [9.77, 0.587, 6.411], [8.174, 4.619, 22.791], [1.181, 9.87, 22.798], [6.424, 11.284, 23.277], [2.924, 2.224, 24.806], [6.424, 8.452, 21.703], [2.897, 10.461, 19.311], [2.85, 5.274, 19.396], [4.676, 3.371, 24.379], [3.087, 0.996, 21.036], [3.652, 3.618, 19.974], [2.929, 9.915, 24.757], [-0.556, 10.591, 18.926], [6.124, 8.748, 19.29], [1.177, 7.148, 22.989], [6.427, 7.475, 24.801], [8.716, 7.192, 16.511], [6.425, 6.034, 23.275], [1.176, 4.62, 22.794], [6.361, 3.172, 19.965], [4.679, 4.617, 22.792], [2.925, 11.283, 23.28], [-0.38, 6.79, 21.131], [8.175, 9.868, 22.795], [0.68, 3.098, 17.927], [-0.573, 7.474, 24.803], [4.674, 1.896, 22.991], [6.426, 2.225, 24.801], [7.995, 6.438, 18.859], [9.874, 5.699, 19.514], [8.443, 5.946, 14.267], [8.175, 3.372, 24.376], [2.927, 4.666, 24.751], [4.766, 6.08, 19.047], [1.178, 8.619, 24.381], [1.176, 1.898, 22.99], [-0.575, 2.226, 24.804], [2.928, 7.473, 24.802], [1.641, 1.325, 18.196], [2.914, 9.78, 17.311], [2.938, 6.401, 21.114], [-0.574, 11.285, 23.279], [2.926, 6.034, 23.275], [7.531, 9.695, 20.739], [6.492, 0.956, 21.235], [4.706, 2.158, 20.736], [6.582, 5.114, 19.476], [7.251, 4.899, 16.71], [9.39, 11.17, 20.956], [6.255, 5.965, 21.131], [4.677, 8.62, 24.377], [1.176, 3.371, 24.379], [-0.575, 9.916, 24.754], [4.984, 7.61, 20.704], [3.32, 8.736, 20.237], [8.613, 4.263, 20.092], [8.176, 1.895, 22.989], [1.385, 7.868, 20.807], [4.674, 9.868, 22.792], [7.38, 8.221, 17.797], [7.614, 11.292, 19.133], [4.677, 7.146, 22.986], [8.804, 8.974, 19.251], [6.423, 9.917, 24.751], [0.95, 4.213, 19.528], [6.426, 4.668, 24.753], [6.643, 2.34, 17.051], [-0.577, 4.667, 24.75], [-0.574, 6.035, 23.276], [8.177, 8.62, 24.38], [8.177, 7.147, 22.989], [1.244, 6.772, 19.136], [8.199, 2.307, 20.424], [4.501, 3.318, 14.609], [9.649, 2.166, 18.76], [7.522, 10.077, 17.021], [8.77, 5.447, 16.202], [9.841, 2.361, 14.413], [6.278, 11.313, 17.625], [4.786, 0.963, 19.003], [9.886, 4.771, 17.531], [-0.878, 4.013, 15.156], [3.089, 7.359, 16.291], [2.3, 4.655, 17.306], [4.3, 9.089, 14.271], [10.264, 9.114, 11.987], [5.475, 5.887, 14.371], [5.73, 8.054, 16.633], [1.48, 10.739, 16.42], [4.652, 4.647, 13.572], [0.999, 9.654, 19.804], [5.072, 10.688, 16.432], [0.044, 0.977, 13.248], [8.446, 1.603, 14.887], [0.03, 10.014, 17.028], [5.937, 3.933, 12.369], [8.812, 8.663, 14.309], [1.16, 7.482, 10.41], [0.345, 6.992, 13.031], [9.035, 7.32, 13.345], [4.315, 8.955, 16.109], [0.643, 2.026, 15.833], [2.176, 5.908, 15.928]]}, "run_times": ["melt and quench of 2 cells with the learned potential PET-MAD, 64 runs (174 atoms): 2,381 to 6,620 s each on 4 vCPUs (AMD EPYC, Intel Xeon).", "r²SCAN relaxation, 127 runs (174 atoms): 99 to 1,526 s each on 16 vCPUs (AMD EPYC, Intel Xeon).", "HSE06 single point, 4 runs (174 atoms): 614 to 946 s each on 16 vCPUs (AMD EPYC, Intel Xeon)."]}